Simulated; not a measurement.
{"formula": "Ca4FeAl5Si6O24(OH)2", "space_group": "Pm", "property": "Bader charges", "method": {"name": "r²SCAN+U (U = 2.5 eV on Fe), with Bader's analysis of the density", "program": "our DFT code", "known_error": "In our tests on over 100 crystals, our DFT code's and VASP's mean charges of an element differed by 0.01 e in the median, and by about 0.3 e at most, in perchlorates, where our DFT code's match a calculation with all the electrons."}, "notes": ["Sites are numbered by element in the order of the structure's list, and are given only where an element's atoms differ by 0.05 e or more.", "A Bader charge is not an oxidation state: in a salt it's usually smaller, and in an alloy it also counts how the atoms share the space.", "Our own script averages the atoms' charges, and gives any maximum of the density on a bond between two like atoms of a non-metal or metalloid to those atoms.", "The remaining notes are on the crystal's structure and ground state.", "In our tests on oxides, the gap in r²SCAN with a U missed measured ones by 0.5 eV on average, and was about as often too wide as too narrow.", "r²SCAN+U can choose the wrong magnetic order, or give one to a crystal that really has none."], "values": {"mean_charges_e": {"Ca": 1.66, "Fe": 1.98, "Al": 2.6, "H": 0.62, "Si": 3.32, "O": -1.65}, "charges_of_unlike_sites_e": {"O1": -1.61, "O2": -1.54, "O3": -1.72, "O4": -1.71, "O5": -1.71, "O6": -1.56, "O7": -1.5, "O8": -1.71, "O9": -1.69, "O10": -1.61, "O11": -1.5, "O12": -1.69, "O13": -1.71, "O14": -1.71, "O15": -1.56, "O16": -1.67, "O17": -1.7, "O18": -1.67, "O19": -1.67, "O20": -1.65}, "mean_basin_volumes_Å3": {"Ca": 12.1, "Fe": 7.8, "Al": 3.2, "H": 1.9, "Si": 2.8, "O": 14.0}}, "structure": {"cell": {"a": 8.893, "b": 5.611, "c": 10.14, "beta": 115.39}, "sites": [["Ca", "1a", 0, 0, 0], ["Ca", "1a", 0.1523, 0, 0.7313], ["Ca", "1b", 0.3715, 0.5, 0.5821], ["Ca", "1b", 0.5151, 0.5, 0.306], ["Fe", "1a", 0.0529, 0, 0.379], ["Al", "1b", 0.4726, 0.5, 0.9304], ["Al", "2c", 0.7582, 0.2503, 0.1542], ["Al", "2c", 0.7634, 0.2508, 0.6566], ["H", "1a", 0.8128, 0, 0.4784], ["H", "1b", 0.7099, 0.5, 0.8348], ["Si", "1a", 0.4208, 0, 0.1058], ["Si", "1a", 0.4472, 0, 0.4322], ["Si", "1a", 0.578, 0, 0.839], ["Si", "1b", 0.0855, 0.5, 0.8824], ["Si", "1b", 0.0988, 0.5, 0.2033], ["Si", "1b", 0.9431, 0.5, 0.4735], ["O", "1a", 0.2426, 0, 0.9751], ["O", "1a", 0.2887, 0, 0.4673], ["O", "1a", 0.3937, 0, 0.2563], ["O", "1a", 0.6985, 0, 0.7523], ["O", "1a", 0.7206, 0, 0.0117], ["O", "1a", 0.8074, 0, 0.2843], ["O", "1a", 0.8424, 0, 0.5827], ["O", "1b", 0.1335, 0.5, 0.0573], ["O", "1b", 0.251, 0.5, 0.8583], ["O", "1b", 0.2744, 0.5, 0.338], ["O", "1b", 0.6836, 0.5, 0.7311], ["O", "1b", 0.7021, 0.5, 0.0234], ["O", "1b", 0.8012, 0.5, 0.3001], ["O", "1b", 0.8252, 0.5, 0.5609], ["O", "2c", 0.0643, 0.2684, 0.5132], ["O", "2c", 0.4619, 0.2375, 0.8052], ["O", "2c", 0.5235, 0.2472, 0.1088], ["O", "2c", 0.5565, 0.2383, 0.4979], ["O", "2c", 0.9726, 0.2645, 0.8131], ["O", "2c", 0.9914, 0.2562, 0.1949]], "relaxed_in": "r²SCAN+U (U = 2.5 eV on Fe)", "starting_structure": "a calculated one from the Materials Project"}, "ground_state": {"method": "r²SCAN+U", "program": "our DFT code", "energy_above_hull_meV_per_atom": 2, "magnetic_order": "antiferromagnetic"}, "run_times": {"this_property": ["Our DFT code, r²SCAN+U single point with Bader charges (88 atoms, 48 k-points, spin-polarised): 8.8 min on 16 vCPUs (Intel Xeon)."]}}